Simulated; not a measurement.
{"formula": "C20H28Cu3N4O16", "space_group": "P-1", "property": "relaxed structure and formation energy", "method": {"name": "r²SCAN+rVV10", "program": "dft", "known_error": "On molecular and organic crystals with hydrogen in our tests, none with a Hubbard U, it put 14 formation energies 0.1 eV per atom below their measured enthalpies, and made volumes 5% too small, on average. Its competing phases and elements may have used any of our builds. Put on one zero, their energies agreed within 0.13 meV per atom in nine of ten, but about one magnetic run in fifty ended in another state."}, "notes": ["The hull is built from a list of measured and predicted phases of these elements, in the same method. Most of those were relaxed by a learned potential and then loosely by DFT, which in a few left the potential's cell as it was.", "In our tests the cohesive energies of 22 transition metals missed by 0.4 eV per atom on average, and a compound carries its elements' errors in proportion.", "The formation energy leaves out zero-point energy, which matters with so much hydrogen, and in our tests those of compounds rich in N–H bonds lay 0.06 to 0.19 eV per atom below their measured enthalpies.", "An organic compound can lie far above the hull and still keep, since its bonds change only over high barriers.", "The groups are judged by their atoms' distances, and leave out bonds to metals.", "A label such as N1 counts that element's sites, in the structure's order.", "The formation energy is relative to N₂ molecules, H₂ molecules, fcc Cu, graphite and O₂ molecules.", "Our list of phases has no other structure of this formula, so none was compared.", "r²SCAN binds monovalent Cu in oxides too weakly against divalent Cu and the metal, by about 0.1 eV for each Cu atom in our test against measurement. So it makes Cu₂O unstable against CuO and Cu, though the real one is stable.", "Without a U, the gap in r²SCAN+rVV10 of a compound with moments on an open d shell can be several times too narrow.", "r²SCAN+rVV10 can choose the wrong magnetic order, or give one to a crystal that really has none."], "caution": "Some of these results are doubtful; see the notes after them.", "structure": {"cell": {"a": 7.559, "b": 8.784, "c": 10.204, "alpha": 98.8, "beta": 90.23, "gamma": 100.88}, "sites": [["N", "2i", 0.0003, 0.5928, 0.314], ["N", "2i", 0.3706, 0.7645, 0.3137], ["H", "2i", 0.0278, 0.1874, 0.7319], ["H", "2i", 0.0627, 0.452, 0.7764], ["H", "2i", 0.0695, 0.4757, 0.6237], ["H", "2i", 0.1003, 0.9536, 0.5026], ["H", "2i", 0.1501, 0.2441, 0.5939], ["H", "2i", 0.1536, 0.7737, 0.5251], ["H", "2i", 0.265, 0.0373, 0.8136], ["H", "2i", 0.2802, 0.5375, 0.9549], ["H", "2i", 0.2848, 0.7941, 0.966], ["H", "2i", 0.3192, 0.1339, 0.4172], ["H", "2i", 0.3752, 0.9336, 0.0724], ["H", "2i", 0.3685, 0.5785, 0.8216], ["H", "2i", 0.3947, 0.8103, 0.7041], ["H", "2i", 0.4276, 0.3074, 0.8021], ["Cu", "1a", 0, 0, 0], ["Cu", "2i", 0.2484, 0.5449, 0.3152], ["C", "2i", 0.0225, 0.2438, 0.6443], ["C", "2i", 0.1034, 0.2328, 0.2053], ["C", "2i", 0.1328, 0.8456, 0.45], ["C", "2i", 0.1667, 0.3012, 0.0783], ["C", "2i", 0.3011, 0.8849, 0.3764], ["C", "2i", 0.3873, 0.0554, 0.7598], ["C", "2i", 0.3817, 0.0396, 0.3693], ["C", "2i", 0.444, 0.524, 0.5612], ["C", "2i", 0.4607, 0.9299, 0.6989], ["C", "2i", 0.4771, 0.2062, 0.753], ["O", "2i", 0.0295, 0.0899, 0.1887], ["O", "2i", 0.1312, 0.2071, 0.9708], ["O", "2i", 0.1292, 0.3199, 0.3155], ["O", "2i", 0.2465, 0.4405, 0.0908], ["O", "2i", 0.2764, 0.6015, 0.8842], ["O", "2i", 0.2764, 0.9007, 0.0081], ["O", "2i", 0.2971, 0.5613, 0.5405], ["O", "2i", 0.4883, 0.4777, 0.3253]], "relaxed_in": "r²SCAN+rVV10", "before_relaxation": {"source": "a measured one from the Crystallography Open Database", "space_group": "P-1", "cell": {"a": 7.683, "b": 8.848, "c": 10.491, "alpha": 98.41, "beta": 90.73, "gamma": 101.71}, "sites": [["N", "2i", 0.0087, 0.5791, 0.312], ["N", "2i", 0.3701, 0.7605, 0.3101], ["H", "2i", 0.0158, 0.218, 0.7441], ["H", "2i", 0.0422, 0.4638, 0.7661], ["H", "2i", 0.0532, 0.473, 0.6299], ["H", "2i", 0.0893, 0.9393, 0.46], ["H", "2i", 0.1318, 0.2576, 0.6267], ["H", "2i", 0.1417, 0.7904, 0.5008], ["H", "2i", 0.2727, 0.0422, 0.7877], ["H", "2i", 0.2751, 0.5538, 0.9504], ["H", "2i", 0.2837, 0.8133, 0.9692], ["H", "2i", 0.337, 0.1152, 0.3998], ["H", "2i", 0.3488, 0.9233, 0.0965], ["H", "2i", 0.3788, 0.5929, 0.8295], ["H", "2i", 0.3928, 0.8346, 0.6943], ["H", "2i", 0.4277, 0.2907, 0.7873], ["Cu", "1a", 0, 0, 0], ["Cu", "2i", 0.2529, 0.5365, 0.316], ["C", "2i", 0.0168, 0.2591, 0.6633], ["C", "2i", 0.107, 0.2256, 0.2036], ["C", "2i", 0.1265, 0.8429, 0.4277], ["C", "2i", 0.1661, 0.2983, 0.0808], ["C", "2i", 0.302, 0.8811, 0.3654], ["C", "2i", 0.3819, 0.0598, 0.7492], ["C", "2i", 0.3878, 0.0332, 0.3629], ["C", "2i", 0.4445, 0.5227, 0.5586], ["C", "2i", 0.4528, 0.9369, 0.6935], ["C", "2i", 0.4744, 0.2078, 0.7472], ["O", "2i", 0.0325, 0.0826, 0.183], ["O", "2i", 0.1281, 0.2079, 0.9758], ["O", "2i", 0.1346, 0.3079, 0.3101], ["O", "2i", 0.2436, 0.4367, 0.0951], ["O", "2i", 0.2845, 0.6053, 0.8869], ["O", "2i", 0.2899, 0.9075, 0.0112], ["O", "2i", 0.2994, 0.5559, 0.5353], ["O", "2i", 0.491, 0.4779, 0.3309]]}}, "values": {"formation_energy_eV_per_atom": -0.557, "energy_above_hull_meV_per_atom": 167, "cohesive_energy_eV_per_atom": 4.74, "band_gap_eV": 1.41, "gap_is_direct": false, "least_direct_gap_eV": 1.42, "density_g_per_cm3": 1.95, "volume_Å3_per_atom": 9.26, "magnetic_order": "ferrimagnetic", "kind_of_order_is_decided_in_this_method": false, "net_moment_μB_per_formula_unit": 1.0, "covalent_groups_of_non_metals_per_formula_unit": {"C7H10N2": 2, "H2O": 4, "C2O4": 3}, "dimensions_of_bonding": 1, "is_polar": false, "nearest_neighbours_Å": {"H–O": 0.96, "N–H": 1.02, "H–C": 1.08, "C–O": 1.24, "N–C": 1.34, "Cu–O": 1.96, "N–Cu": 1.98}, "neighbours": {"N1": "2 H at 1.02 Å (103° apart), 1 C at 1.48 Å and 1 Cu at 2.00 Å (C–N–Cu 119°)", "N2": "2 C at 1.34 Å (120° apart) and 1 Cu at 1.98 Å", "H1, H4, H5, H6, H7, H10, H13 and H14": "1 C at 1.08 to 1.10 Å", "H2": "1 N at 1.02 Å, facing 1 O at 2.07 Å (N–H···O 148°)", "H3": "1 N at 1.02 Å, facing 1 O at 1.99 Å (N–H···O 151°)", "H8": "1 O at 0.98 Å, facing 1 O at 1.73 Å (O–H···O 168°)", "H9 and H12": "1 O at 0.98 Å, facing 1 O at 1.76 to 1.91 Å (O–H···O 169 to 174°)", "H11": "1 O at 0.96 Å, facing 1 O at 2.94 Å (O–H···O 119°, beyond van der Waals contact)", "Cu1": "6 O (2 at 1.96, 2 at 1.97 and 2 at 2.42 Å) [CuO₆ octahedron, uneven bonds, angles 85 to 95°]", "Cu2": "2 N at 1.98 and 2.00 Å and 4 O (2 at 2.01 to 2.02 and 2 at 2.31 to 2.33 Å) [CuN₂O₄ octahedron, uneven bonds, angles 78 to 101°]", "C1": "2 H at 1.09 and 1.10 Å (108° apart), 1 N at 1.48 Å and 1 C at 1.53 Å (N–C–C 110°)", "C2, C4 and C8": "2 O at 1.24 to 1.27 Å (125 to 126° apart) and 1 C at 1.55 to 1.56 Å", "C3": "2 H at 1.09 Å (107° apart) and 2 C at 1.49 and 1.53 Å (C–C–C 111°)", "C5": "1 N at 1.34 Å and 2 C at 1.39 and 1.49 Å", "C6, C7 and C9": "1 H at 1.08 Å and 2 C at 1.38 to 1.39 Å (C–C–C 119 to 120°)", "C10": "1 H at 1.08 Å, 1 N at 1.34 Å and 1 C at 1.38 Å (N–C–C 122°)", "O1, O2, O3 and O8": "1 C at 1.25 to 1.27 Å and 1 Cu at 1.96 to 2.02 Å (C–O–Cu 112 to 118°)", "O4 and O7": "1 C at 1.24 Å and 1 Cu at 2.31 to 2.33 Å (C–O–Cu 107 to 109°)", "O5": "2 H at 0.98 Å (107° apart)", "O6": "2 H at 0.96 and 0.98 Å (106° apart) and 1 Cu at 2.42 Å"}, "shortest_distances_of_other_pairs_Å": {"Cu–C": 2.69}, "lowest_mixture_of_other_formulas": [{"formula": "NH4HCO3", "space_group": "Pccn", "share_of_atoms": 0.563, "formation_energy_eV_per_atom": -0.965, "structure_is_from": "the Materials Project"}, {"formula": "C", "share_of_atoms": 0.225}, {"formula": "H2O", "space_group": "R-3", "share_of_atoms": 0.169, "formation_energy_eV_per_atom": -1.067, "structure_is_from": "the Materials Project"}, {"formula": "Cu", "share_of_atoms": 0.042}], "energy_above_that_mixture_meV_per_atom": 167}, "measured": ["Measured at 295 K: a = 7.683 Å, b = 8.848 Å, c = 10.491 Å, α = 98.41°, β = 90.73° and γ = 101.71° (New Journal of Chemistry, 2014; COD 7054027). The relaxed volume is 4.8% smaller. In the measured cell, the relaxed fractional coordinates put every atom but H within 0.24 Å of its measured place, and every H within 0.45 Å. A measured place of H is often rough, above all where it was found with X-rays, which hardly see H and put it too near the atom that it is bonded to."], "notes_on_the_results": {"notes": ["DFT reaches this structure both by itself and after a learned potential has taken the relaxation's first steps. No distortion of lower symmetry was looked for, except any that an order of spins or orbitals brings, so the crystal may be unstable against one.", "The strongest bonds, judged by their lengths, form chains and separate H₂O groups, and the shortest contact between those is H–O at 1.73 Å. Between atoms other than H it is O–O at 2.70 Å.", "The magnetic order is undecided, since the lowest states are too close to rank with confidence.", "The band gap is indirect, from the zone-boundary point k = (0, 0.5, −0.5) to the zone-boundary point k = (0.5, 0, −0.5). Both edges of the gap belong to the minority spin. The least direct gap within one spin lies at a point near k = (0.06, −0.2, 0.14). Here k is in the reciprocal axes of the conventional cell."]}, "run_times": {"relaxation_and_ground_state": ["The learned potential PET-MAD, first guess at the structure, which DFT may not use (71 atoms): 68 s on 4 vCPUs (AMD EPYC).", "r²SCAN+rVV10 single point, 26 runs: from 10 s (71 atoms, 18 k-points, light settings) to 33 s (142 atoms, 12 k-points, spin-polarised, light settings) on 16 vCPUs (AMD EPYC), summing to 9.8 min.", "r²SCAN+rVV10 relaxation, 5 runs (spin-polarised): from 67 s (71 atoms, 12 k-points, 16 steps) to 4.6 min (142 atoms, 32 k-points, 9 steps) on 16 vCPUs (AMD EPYC), summing to 11 min.", "r²SCAN+rVV10 single point with band energies, 2 runs (71 atoms, 64 k-points, spin-polarised): 99 s (bands at 59 k-points) and 1.9 min (bands at 94 k-points) on 16 vCPUs (AMD EPYC).", "Together these used 6.5 vCPU-hours."]}}